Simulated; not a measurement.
{"film": "amorphous In–Ga oxide (In:Ga = 1:5)", "defect": "two H in an oxygen vacancy", "series": "Pairs of H in oxygen vacancies in amorphous In–Ga oxide (In:Ga = 1:5), from site to site", "method": "Plane-wave PAW DFT in our DFT code, at the one k-point (¼, ¼, ¼) and at the film's own fixed lattice. r²SCAN found the structures, with the middle of a smooth cutoff at 330 eV in the searches and then at 540 eV. HSE06, DD-PBE0 and HISS are single points at those structures, at 510 eV. DD-PBE0 has 1/ε∞ = 0.298 of exact exchange, by the film's calculated ε∞, and HISS is a double range-separated hybrid. An even number of electrons was relaxed without spin, and then tested for a lower magnetic state in r²SCAN, but in the hybrids only at saddles with a narrow gap. \"HSE06, relaxed\" is no single point, but has each structure converged again in HSE06. At each charge DFT relaxed starting structures about the site, and for a full shell that stayed there a learned potential proposed more. The lowest form at the site was taken, which needn't be the lowest in the cell. Where hops were searched, it then settled, step by step, into any lower minimum that it reaches with its electrons kept, either over less than 0.2 eV or, if that minimum is no hop away, by a way no higher than its lowest hop. Values are for the settled form unless they say otherwise. At charge 0 only forms with both H on metals were searched, and others may lie lower. At +2, which was searched less widely, the pair is H₂, or one H on metal with a hydroxyl near it. A formation energy has the Fermi level at the conduction edge, counts O from ½O₂ and H from ½H₂ at rest, and has Kumagai and Oba's correction for a charge's images. A level (q/q′) is the Fermi level at which those charges tie. Levels are counted from the same method's conduction edge in the perfect cell, with its atoms at rest, so a negative one is in the gap and a positive one in the band. That edge is at Γ, from a 2×2×2 mesh. Electrons that spread over more than a quarter of the atoms are the band's, and give no value. Atoms' shares and charges, lengths and harmonic wavenumbers are r²SCAN's. A free energy adds the ideal gas and three modes for each atom that comes or goes, and no other change in the film's vibrations or edges. To see whether the glass itself had relaxed, each full shell's form was undone, with any missing O put back in the best of up to 25 holes. A form one hop away wasn't, and may include such a gain. It's the end of one of the lowest few hops, and others may end lower. In, Ga and Zn count as bonded to O within 2.65, 2.35 and 2.5 Å, and to H within 2.45, 2.2 and 2.25. A bond to O is broken or made if it passes that by 0.15 Å on both sides. Coordinates are in Å from the O, the vacant site, the H or the middle of two H.", "film's_making": "The film is modelled by 8 cubic, periodic and stoichiometric cells of 180 atoms, with no surface and no hydrogen of their own. A learned potential cooled each from a melt, at 10 K/ps from 1,900 to 700 K, at no pressure. r²SCAN relaxed the cells to zero pressure, though a cube keeps a shear stress of about 1 GPa, and aged them: it put a vacancy (neutral, and +2) or a proton at each O, or a hydride beside each metal atom, relaxed, undid that and relaxed again, and kept any form that was over 0.04 eV lower with no O–O or metal–metal bond. A wider search can still find lower ones. A sputtered or ALD film isn't made so, and its structure may differ.", "known_errors": "At 34 sites r²SCAN's search was repeated with twice the effort and another seed. Of their 60 forms, 49 kept their energy within 0.05 eV. Seven came out lower, by up to 0.4 eV (about 30% of r²SCAN's gap), and four higher, by up to 0.75. Forms in five compositions were relaxed again in cells eight times as large, in r²SCAN at the lower cutoff and with no new search. Some bare vacancies then gave their electrons to the band, and fell by 0.4 to 1.5 eV (30% of r²SCAN's gap or more), so the small cell can hold forms that a film wouldn't. They were all three neutral ones whose filled level lay within 0.3 eV of the conduction edge, three of 13 from there to 0.7, and seven of nine at +1 within 0.6, but none of 13 deeper forms. With electrons kept at the defect, 39 levels moved by 0.05 eV (root mean square; 4% of that gap), and 81 formation energies by 0.06, but 20 others, in which more than five atoms move over 0.5 Å, by 0.18 (15%). At the same structures, 16 r²SCAN levels differed in VASP by 0.04 eV, and 40 formation energies by 0.07 (root mean squares; 3 and 5% of the gap). From each method's conduction edge, 29 levels lay on average 0.57 eV higher in r²SCAN than in the RPA with G₀W₀'s edge, and 0.40 higher in HSE06 (19 and 14% of G₀W₀'s gap). DD-PBE0's and HISS's differed from the RPA's by 2 and 5% of it (root mean squares), though their gaps are 17% wider.", "lab_check": "We found no measured thermodynamic level or formation energy of this defect in an amorphous film, so those and their trends with composition are unchecked. HSE06's gap of amorphous InGaZnO₄ is 21% under measured ones, and DD-PBE0's and HISS's are 8 to 9% over.", "cell": {"atoms": "In12 Ga60 O108", "side_Å": 12.98, "film's_density_g/cm³": 5.5}, "site": "cell 2, site 98 (Ga3), an O that was chosen at random, apart from its cell's others", "that_O_in_the_perfect_film": {"its_metals_(and_how_many_O_each_has)": "Ga at 1.87 Å (4 O), Ga at 1.91 Å (5 O), Ga at 1.92 Å (5 O)", "Bader_charge_e": -1.3, "electron's_potential_energy_over_the_mean_at_O_eV": -0.03}, "cell's_gap_eV": {"r²SCAN": 2.07, "HSE06": 3.18, "DD-PBE0": 4.38, "HISS": 4.22, "HSE06, relaxed": 3.21}, "calculated_static_permittivity_in_the_correction": 11.8, "charges": [{"charge": "+2", "starting_structures": "31, of which 1 went to another place or bonding", "hydrogen_is": "one H on metal and a hydroxyl", "hydrogen": [{"nearest_O_Å": 2.439, "its_metals": "Ga at 1.55 Å (4 O)", "other_H_Å": 2.781, "Bader_charge_e": -0.38}, {"nearest_O_Å": 0.976, "next_O_Å": 1.86, "between_those_O_Å": 2.82, "nearest_O's_metals": "Ga at 1.83 Å (4 O), Ga at 2.16 Å (4 O)", "other_H_Å": 2.781, "Bader_charge_e": 0.6}], "from_the_chosen_site_Å": 1.29, "film's_change": {"furthest_move": "Ga by 0.82 Å", "move_over_0.5_Å": "2 Ga and 2 O", "bonds_broken": "1 In–O and 2 Ga–O", "bonds_made": "4 Ga–O"}, "atoms_within_3.5_Å_xyz": "O 1.05 0.10 0.69; H -1.34 0.34 0.12; H 1.34 -0.34 -0.12; Ga -0.47 1.60 0.33; O 0.23 1.06 -2.35; O -1.15 -2.40 -0.41; Ga -1.84 -1.22 -1.68; O 1.93 -1.52 -1.43; O 0.97 2.67 -0.26; Ga 0.66 -2.79 -0.82; Ga 2.36 -0.16 1.94; Ga 1.34 -0.39 -2.73; O -0.09 2.35 2.07; O -0.41 -1.58 -2.81; O -2.52 0.44 -2.10; O -2.01 2.86 0.11", "H's_wavenumbers_cm⁻¹": [3483, 1925, 1106, 856, 651, 594], "formation_energy_eV": {"r²SCAN": 3.01, "HSE06": 3.3, "DD-PBE0": 4.31, "HISS": 4.28, "HSE06, relaxed": 3.33}, "of_which_the_images'_correction_in_r²SCAN_eV": 0.43, "to_add_for_a_free_energy_eV": {"for its O, against 0.2 bar of O₂": {"100 °C": -0.4}, "for its H, against 0.05 bar of H₂": {"100 °C": 0.76}, "note": "Those two gases can't be in equilibrium together. In H₂, water sets a far lower potential for O, which wasn't calculated."}}, {"charge": "+1", "starting_structures": "2, of which 2 gave electrons to the conduction band", "no_form": "r²SCAN found none here, and the hybrids weren't tried."}, {"charge": "0", "starting_structures": "39", "hydrogen_is": "two H on metals", "hydrogen": [{"nearest_O_Å": 2.184, "its_metals": "Ga at 1.58 Å (4 O), Ga at 1.99 Å (4 O)", "other_H_Å": 2.088, "Bader_charge_e": -0.42}, {"nearest_O_Å": 2.53, "its_metals": "Ga at 1.53 Å (4 O)", "other_H_Å": 2.088, "Bader_charge_e": -0.4}], "from_the_chosen_site_Å": 0.72, "film's_change": {"furthest_move": "O by 0.75 Å", "move_over_0.5_Å": "1 O and 1 Ga", "bonds_broken": "1 In–O", "bonds_made": "1 Ga–O"}, "H's_wavenumbers_cm⁻¹": [2052, 1831, 909, 731, 616, 540], "formation_energy_eV": {"r²SCAN": 4.25, "HSE06": 4.11, "DD-PBE0": 4.11, "HISS": 4.25, "HSE06, relaxed": 4.11}, "to_add_for_a_free_energy_eV": {"for its O, against 0.2 bar of O₂": {"100 °C": -0.4}, "for its H, against 0.05 bar of H₂": {"100 °C": 0.64}, "note": "Those two gases can't be in equilibrium together. In H₂, water sets a far lower potential for O, which wasn't calculated."}}], "level_(+2/0)_from_the_conduction_edge_eV": {"r²SCAN": 0.62, "HSE06": 0.41, "DD-PBE0": -0.1, "HISS": -0.02, "HSE06, relaxed": 0.39}, "stable_charge_at_the_conduction_edge,_before_any_hop": {"r²SCAN": "+2", "HSE06": "+2", "DD-PBE0": "0", "HISS": "0", "HSE06, relaxed": "+2"}, "those_methods_agree_on_it": false, "formation_energy_of_this_site's_vacancy_with_no_H,_before_any_settling_elsewhere,_by_charge_eV": {"+2": {"r²SCAN": 3.0, "HSE06": 3.3, "DD-PBE0": 4.38, "HISS": 4.48, "HSE06, relaxed": 3.33}, "0": {"r²SCAN": 3.93, "HSE06": 3.81, "DD-PBE0": 3.95, "HISS": 4.3, "HSE06, relaxed": 3.81}}, "energy_of_filling_it_from_H₂,_for_each_H,_with_electrons_at_the_conduction_edge_eV": {"from charge 0 to 0": {"r²SCAN": 0.16, "HSE06": 0.15, "DD-PBE0": 0.08, "HISS": -0.03, "HSE06, relaxed": 0.15}, "from charge +2 to 0": {"r²SCAN": 0.63, "HSE06": 0.41, "DD-PBE0": -0.14, "HISS": -0.12, "HSE06, relaxed": 0.39}}, "note_on_the_runs": "A run of rough relaxations has up to four, with the time of all and the steps of the longest.", "run_times": ["rough r²SCAN relaxations of a search, in our DFT code, 29 runs (180 to 181 atoms): 123 to 1,313 s each on 4 vCPUs (AMD EPYC, Intel Xeon).", "relaxations with a learned potential, and not DFT, 2 runs (181 atoms): 7 to 8 s each on one shared H100.", "r²SCAN relaxation and single point, in our DFT code, 3 runs (180 to 181 atoms): 172 to 406 s each on 8 vCPUs (AMD EPYC, Intel Xeon).", "single points in HSE06, DD-PBE0, HISS, with the search for lower states, in our DFT code, 3 runs (180 to 181 atoms): 44 to 66 s each on one H100.", "HSE06 relaxation and single point, in our DFT code, 3 runs (180 to 181 atoms): 23 to 37 s each on one H100.", "r²SCAN force constants by finite differences, in our DFT code, 3 runs (180 to 181 atoms): 570 to 782 s each on 8 vCPUs (Intel Xeon).", "the molecule O₂ in each method, in our DFT code (2 atoms): 52 s on one H200.", "the molecule H₂ in each method, in our DFT code (2 atoms): 52 s on one H200.", "single points in r²SCAN, HSE06, DD-PBE0, HISS, with the search for lower states, in our DFT code (180 atoms): 142 s on one H100.", "single points in HSE06, with the search for lower states, in our DFT code (180 atoms): 39 s on one H100."]}